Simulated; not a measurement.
{"guest": "H", "face": "Co(0001)", "about": "H on the face and between the atoms under it. That bears on whether it gathers at the face of a growing film of Co, or is buried in it.", "coverage": "1 H atom in the cell, or 2.1 on each nm²", "method": "Plane-wave PAW DFT in VASP 6.6.1, with its usual datasets at 450 eV. rev-vdW-DF2 made the structures, from the proposals of the learned potential PET-MAD. RPBE, BEEF-vdW and r²SCAN+rVV10 are single points on those, with all lengths scaled to each one's own lattice. The face is an ideal one, in a small cell with no other defect, and energies are electronic unless they say otherwise. The slab is Co54, 10.0 Å thick with its lowest 18 atoms held, in a cell of 0.48 nm² by 23.5 Å. Its k-mesh is 3×3 for structures and 5×5 for energies, which are extrapolated from a Gaussian smearing of 0.2 eV, and have a dipole correction. The slab is a ferromagnet in every run, and rev-vdW-DF2's nonlocal term has its form for spin. Against rev-vdW-DF2's, lengths are +1.7% in RPBE, +1.2% in BEEF-vdW, -0.2% in r²SCAN+rVV10. A depth is measured from the surface that a ball of radius 4 Å traces as it rolls over the film's nuclei. An atom is on the face where that is negative, shallow down to 2.15 Å, and deep from there to 4.3 Å.", "search": "PET-MAD relaxed 90 starts of the atom, on the face and under it, and found 9 minima that leave the other atoms on their sites. DFT relaxed the lowest few of each zone, and also started in up to three shallow holes where PET-MAD has no minimum. A zone's state is the lowest that ended there. Any structure in which whole planes of the film had slid was set aside, even if lower, since these values are for the unfaulted film. PET-MAD then tried 13 bands between near minima, and 48 pushes of the atom. A top is the highest saddle that DFT converged on the lowest route that was found between two states, and was followed down on both sides. A route may begin at any site on the face whose depth is less than −0.8 Å, since moves along the face are taken to be easier. A lower state or route may exist, and a hop this near the face needn't have the bulk's barrier.", "known_errors": ["Our check against measurements, mostly quoted ones, had only lone atoms in pure metals, with no halogen and only two on a lattice site. It added the interstitials' zero-point energies. For the deepest H's energy against the enthalpy of solution in the bulk, in 14 cases (H), rev-vdW-DF2 was off by a mean 0.11 eV (24% of their mean size), and by 21% in the changes between them, which met our mark. The first figure is 42% in RPBE, 52% in BEEF-vdW and 23% in r²SCAN+rVV10. For the face's state against the deepest, beside the enthalpy of segregation, in 15 cases (C, S, Si and H), rev-vdW-DF2 was off by a mean 0.29 eV (23% of their mean size), and by 56% in the changes between them, which missed our mark. The first figure is 25% in RPBE, 25% in BEEF-vdW and 30% in r²SCAN+rVV10. Those on a lattice site were off by 0.70 eV (50%) and 0.75 eV (79%), against measurements that we had marked beforehand as weak.", "For the barriers against measured ones, most of which are of diffusion in the bulk and were set beside the inner hop's, in 15 cases (C, H, N and O), rev-vdW-DF2 was off by a mean 0.24 eV (18% of their mean size), and by 34% in the changes between them, which missed our mark. The first figure is 17% in RPBE, 19% in BEEF-vdW and 19% in r²SCAN+rVV10.", "In random samples, the differences between a case's states and tops moved by a mean 0.01 eV (1% of their mean size) and at most 0.10 eV, in 174 cases, with two more k-points each way in rev-vdW-DF2. Lone atoms' formation energies then moved by a mean 0.01 eV (1% of their mean size) and at most 0.14 eV, in 171 cases. The Bader charges' grid wasn't tested.", "Our DFT code, a second code with its own datasets, differed on the energies between states and tops by a mean 0.02 eV (1% of their mean size) and at most 0.14 eV, in 122 cases, and in r²SCAN+rVV10 by a mean 0.02 eV (1% of their mean size) and at most 0.15 eV, in 122 cases. It didn't repeat the formation energies.", "On lattice sites, a larger slab moved those differences in rev-vdW-DF2 by a mean 0.11 eV (13% of their mean size) and at most 0.53 eV, in 18 cases, and the formation energies by a mean 0.09 eV (5% of their mean size) and at most 0.59 eV, in 20 cases.", "Between the atoms, a larger slab moved those differences in rev-vdW-DF2 by a mean 0.08 eV (4% of their mean size) and at most 0.37 eV, in 9 cases, and the formation energies by a mean 0.05 eV (4% of their mean size) and at most 0.20 eV, in 9 cases.", "With three times the starts, on the same potential, 1 of 119 states and 1 of 15 tops were new or over 0.05 eV lower."], "states": {"on the face": {"formation_energy_eV": {"from": "½ H2, in the gas", "rev-vdW-DF2": -0.56, "RPBE": -0.39, "BEEF-vdW": -0.34, "r²SCAN+rVV10": -0.6, "range": "0.26 eV, 55% of their mean size", "signs": "agree"}, "in_rev-vdW-DF2": {"depth_Å": -1.21, "height_over_the_clean_face's_outermost_atoms_Å": 1.0, "nearest_neighbours_Å": {"Co": [1.74, 1.74, 1.74]}, "bader_charge_e": -0.27, "largest_move_of_a_film_atom_Å": 0.02, "strain_energy_of_the_film_without_its_guests_on_the_structures_mesh_eV": 0.01, "change_of_the_cell's_moment_μB": -0.2, "wavenumbers_cm-1": "861 868 1133", "it_and_its_neighbours_Å": "H 0.00 0.00 1.00; Co 1.24 0.72 0.02; Co -1.24 0.72 0.02; Co 0.00 -1.44 0.02"}}, "shallow": {"formation_energy_eV": {"from": "½ H2, in the gas", "rev-vdW-DF2": 0.26, "RPBE": 0.39, "BEEF-vdW": 0.47, "r²SCAN+rVV10": 0.3, "range": "0.21 eV, 59% of their mean size", "signs": "agree"}, "energy_over_that_on_the_face_eV": {"rev-vdW-DF2": 0.82, "RPBE": 0.79, "BEEF-vdW": 0.81, "r²SCAN+rVV10": 0.9, "range": "0.11 eV, 13% of their mean size", "signs": "agree"}, "in_rev-vdW-DF2": {"depth_Å": 0.67, "height_over_the_clean_face's_outermost_atoms_Å": -0.9, "nearest_neighbours_Å": {"Co": [1.75, 1.75, 1.75, 1.8, 1.8, 1.8]}, "bader_charge_e": -0.23, "largest_move_of_a_film_atom_Å": 0.06, "strain_energy_of_the_film_without_its_guests_on_the_structures_mesh_eV": 0.09, "change_of_the_cell's_moment_μB": -0.6, "wavenumbers_cm-1": "822 991 994", "it_and_its_neighbours_Å": "H 0.00 0.00 -0.90; Co 0.00 -1.48 0.03; Co 1.28 0.74 0.03; Co -1.28 0.74 0.03; Co 0.00 1.46 -1.96; Co 1.26 -0.73 -1.96; Co -1.26 -0.73 -1.96"}}, "deep": {"formation_energy_eV": {"from": "½ H2, in the gas", "rev-vdW-DF2": 0.11, "RPBE": 0.26, "BEEF-vdW": 0.33, "r²SCAN+rVV10": 0.1, "range": "0.23 eV, 115% of their mean size", "signs": "agree"}, "energy_over_that_on_the_face_eV": {"rev-vdW-DF2": 0.67, "RPBE": 0.65, "BEEF-vdW": 0.67, "r²SCAN+rVV10": 0.69, "range": "0.04 eV, 6% of their mean size", "signs": "agree"}, "in_rev-vdW-DF2": {"depth_Å": 2.72, "height_over_the_clean_face's_outermost_atoms_Å": -2.96, "nearest_neighbours_Å": {"Co": [1.78, 1.78, 1.78, 1.8, 1.8, 1.8]}, "bader_charge_e": -0.24, "largest_move_of_a_film_atom_Å": 0.04, "strain_energy_of_the_film_without_its_guests_on_the_structures_mesh_eV": 0.06, "change_of_the_cell's_moment_μB": -0.6, "wavenumbers_cm-1": "922 956 962", "it_and_its_neighbours_Å": "H 0.00 0.00 -2.96; Co 0.00 -1.46 -3.98; Co -1.26 0.73 -3.98; Co 1.26 0.73 -3.98; Co -1.26 -0.73 -1.91; Co 1.26 -0.73 -1.91; Co 0.00 1.46 -1.91"}}}, "barriers": {"rates": "By transition-state theory for one atom, at kT/h over the highest in free energy of the top and the two states, with no tunnelling or count of equivalent paths. Only that atom vibrates, harmonically and as in rev-vdW-DF2, with modes under 50 cm⁻¹ raised to that. At a top it has the two modes across its own motion.", "°C": [200, 300, 400], "from the face to the shallow state": {"route": "PET-MAD had only a detour, so DFT searched from the straight line between the buried state and a near site on the face.", "inward": {"barrier_eV": {"rev-vdW-DF2": 0.98, "RPBE": 0.92, "BEEF-vdW": 0.96, "r²SCAN+rVV10": 1.08, "range": "0.16 eV, 16% of their mean size"}, "rev-vdW-DF2_zero_point_change_to_the_top_eV": 0.02, "rev-vdW-DF2_prefactor_at_300_°C_per_s": "9.1e+12", "log10_rate_constant_per_s": {"rev-vdW-DF2": [2.3, 4.2, 5.5], "RPBE": [2.9, 4.7, 5.9], "BEEF-vdW": [2.5, 4.3, 5.6], "r²SCAN+rVV10": [1.2, 3.3, 4.7], "range": [1.7, 1.4, 1.2]}}, "outward": {"barrier_eV": {"rev-vdW-DF2": 0.16, "RPBE": 0.13, "BEEF-vdW": 0.15, "r²SCAN+rVV10": 0.18, "range": "0.05 eV, 32% of their mean size"}, "rev-vdW-DF2_zero_point_change_to_the_top_eV": 0.03, "rev-vdW-DF2_prefactor_at_300_°C_per_s": "9.1e+12", "log10_rate_constant_per_s": {"rev-vdW-DF2": [10.9, 11.3, 11.6], "RPBE": [11.2, 11.5, 11.8], "BEEF-vdW": [11.1, 11.4, 11.7], "r²SCAN+rVV10": [10.7, 11.1, 11.4], "range": [0.5, 0.4, 0.4]}}, "top_in_rev-vdW-DF2": {"depth_Å": -0.03, "height_over_the_clean_face's_outermost_atoms_Å": -0.23, "nearest_neighbours_Å": {"Co": [1.58, 1.58, 1.58]}, "bader_charge_e": -0.27, "largest_move_of_a_film_atom_Å": 0.13, "strain_energy_of_the_film_without_its_guests_on_the_structures_mesh_eV": 0.24, "change_of_the_cell's_moment_μB": -0.6, "wavenumbers_cm-1": "1614 1620", "it_and_its_neighbours_Å": "H 0.00 0.00 -0.23; Co 1.35 0.78 0.03; Co 0.00 -1.55 0.03; Co -1.35 0.78 0.03"}, "minima_on_its_two_sides_in_rev-vdW-DF2": {"outer": {"is": "on the face", "depth_Å": -1.23, "eV_against_the_top_on_the_structures_mesh": -0.97}, "inner": {"is": "shallow", "depth_Å": 0.66, "eV_against_the_top_on_the_structures_mesh": -0.16}}}, "from the shallow state to the deep state": {"route": "PET-MAD's route has 1 saddle. DFT tried the tops of 2 routes.", "inward": {"barrier_eV": {"rev-vdW-DF2": 0.5, "RPBE": 0.49, "BEEF-vdW": 0.49, "r²SCAN+rVV10": 0.53, "range": "0.04 eV, 8% of their mean size"}, "rev-vdW-DF2_zero_point_change_to_the_top_eV": 0.04, "rev-vdW-DF2_prefactor_at_300_°C_per_s": "9.0e+12", "log10_rate_constant_per_s": {"rev-vdW-DF2": [7.1, 8.2, 8.9], "RPBE": [7.2, 8.3, 9.0], "BEEF-vdW": [7.2, 8.2, 9.0], "r²SCAN+rVV10": [6.8, 7.9, 8.7], "range": [0.4, 0.4, 0.3]}}, "outward": {"barrier_eV": {"rev-vdW-DF2": 0.65, "RPBE": 0.63, "BEEF-vdW": 0.63, "r²SCAN+rVV10": 0.74, "range": "0.11 eV, 17% of their mean size"}, "rev-vdW-DF2_zero_point_change_to_the_top_eV": 0.04, "rev-vdW-DF2_prefactor_at_300_°C_per_s": "9.1e+12", "log10_rate_constant_per_s": {"rev-vdW-DF2": [5.5, 6.9, 7.8], "RPBE": [5.8, 7.1, 8.0], "BEEF-vdW": [5.7, 7.0, 7.9], "r²SCAN+rVV10": [4.6, 6.1, 7.1], "range": [1.2, 1.0, 0.9]}}, "top_in_rev-vdW-DF2": {"depth_Å": 1.65, "height_over_the_clean_face's_outermost_atoms_Å": -1.9, "nearest_neighbours_Å": {"Co": [1.54, 1.54, 1.54]}, "bader_charge_e": -0.22, "largest_move_of_a_film_atom_Å": 0.11, "strain_energy_of_the_film_without_its_guests_on_the_structures_mesh_eV": 0.23, "change_of_the_cell's_moment_μB": -0.7, "wavenumbers_cm-1": "1763 1770", "it_and_its_neighbours_Å": "H 0.00 0.00 -1.90; Co 1.33 -0.77 -1.95; Co -1.33 -0.77 -1.95; Co 0.00 1.54 -1.95"}, "minima_on_its_two_sides_in_rev-vdW-DF2": {"outer": {"is": "shallow", "depth_Å": 0.67, "eV_against_the_top_on_the_structures_mesh": -0.5}, "inner": {"is": "deep", "depth_Å": 2.74, "eV_against_the_top_on_the_structures_mesh": -0.66}}}}, "run_times": ["rev-vdW-DF2 single points on a crystal at several volumes in VASP (2 atoms): 432 s on 16 vCPUs (AMD EPYC).", "RPBE single points on a crystal at several volumes in VASP (2 atoms): 76 s on 16 vCPUs (AMD EPYC).", "BEEF-vdW single points on a crystal at several volumes in VASP (2 atoms): 399 s on 16 vCPUs (AMD EPYC).", "r²SCAN+rVV10 single points on a crystal at several volumes in VASP (2 atoms): 214 s on 16 vCPUs (AMD EPYC).", "a search with the learned potential PET-MAD, 5 runs (54 to 55 atoms): 21 to 770 s each on 16 vCPUs (AMD EPYC, Intel Xeon).", "rev-vdW-DF2 relaxation of a slab in VASP, with the learned potential PET-MAD choosing the steps, 10 runs (54 to 55 atoms): 1,982 to 4,565 s each on 16 vCPUs (AMD EPYC, Intel Xeon).", "rev-vdW-DF2 single point on a slab in VASP, with Bader's charges by critic2, 7 runs (54 to 55 atoms): 1,749 to 2,820 s each on 16 vCPUs (AMD EPYC).", "RPBE, BEEF-vdW and r²SCAN+rVV10 single points on a slab in VASP, 6 runs (54 to 55 atoms): 5,236 to 11,498 s each on 16 vCPUs (AMD EPYC, Intel Xeon).", "rev-vdW-DF2 test for spin, force constants of a guest, and single point without it in VASP, 5 runs (55 atoms): 3,024 to 4,316 s each on 16 vCPUs (AMD EPYC, Intel Xeon).", "rev-vdW-DF2 search for a saddle in VASP, with the learned potential PET-MAD choosing the steps, 5 runs (55 atoms): 3,321 to 4,887 s each on 16 vCPUs (AMD EPYC).", "rev-vdW-DF2 relaxations from a saddle's two sides in VASP, with the learned potential PET-MAD choosing the steps, 3 runs (55 atoms): 4,241 to 6,785 s each on 16 vCPUs (AMD EPYC, Intel Xeon).", "rev-vdW-DF2 band between two minima in VASP, with the learned potential PET-MAD choosing the steps (55 atoms): 10,111 s on 32 vCPUs (AMD EPYC).", "rev-vdW-DF2 relaxation of a molecule, and its single points in four functionals, in VASP (2 atoms): 132 s on 16 vCPUs (AMD EPYC)."]}